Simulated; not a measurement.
{"formula": "Ni4ZnB", "space_group": "Immm", "property": "optical response and colour of a metal", "method": {"name": "r²SCAN", "program": "dft", "known_error": "In our tests on 21 metals, its reflectance near 633 nm missed the measured one by 4 percentage points in the median, but by 19 to 28 in copper, TiN and AuAl₂, and in an earlier test by 38 in VN."}, "notes": ["The spectrum is that of independent particles, without local fields or spin–orbit coupling. The free electrons' damping isn't calculated, but taken as 0.1 eV. The transitions between bands are smeared by 0.1 eV, and their lifetimes, which would smooth peaks and dips, are left out.", "A reflectance is a flat surface's at normal incidence, and the colour is that of its mirror reflection in daylight. They and ε are means over polarisations. The film is free-standing and has that mean ε, and the sunlight is AM1.5G. The sphere is far smaller than the wavelength, and a value for a range is a mean over photon energy.", "The lowest plasmon is taken as the first energy at which ε₁ rises through zero with an ε₂ under 2, or under 5 if that zero is sharp. The strongest peak of energy loss can lie far higher. Over 8 eV ε₁ often grazes zero, so the plasmon can be many eV wide, and another zero could have counted. Its energy hasn't been tested against measurement."], "values": {"unscreened_plasma_energy_of_free_electrons_eV": 3.6, "least_unscreened_plasma_energy_over_polarisations_eV": 3.21, "polarisation_of_plasmon_and_onset": "along a", "lowest_plasmon_eV": 15.14, "interband_onset_eV": null, "reflectance_percent": {"450 nm": 50, "550 nm": 61, "633 nm": 65, "650 nm": 66}, "permittivity_at_633_nm": {"ε1": -10, "ε2": 16}, "interband_ε2": {"0.5 eV": 121, "0.75 eV": 72, "1 eV": 51, "1.25 eV": 36, "1.5 eV": 25, "2 eV": 15, "3 eV": 8.8, "5 eV": 7.2}, "plasmonic_quality_−ε1/ε2_at_633_nm": 0.63, "colour_CIELAB": {"L*": 82, "a*": 0, "b*": 10, "C*": 10}, "sunlight_absorbed_by_an_opaque_piece_percent": 34, "daylight_through_a_10_nm_film_percent": 31, "width_of_hyperbolic_range_eV": 0.0, "absorption_of_a_small_sphere_in_water_um2_per_um3": {"400 to 700 nm": 23, "700 to 1350 nm": 4.0}, "mean_interband_ε2_from_800_to_2500_nm": 56}, "structure": {"cell": {"a": 4.272, "b": 5.155, "c": 11.093}, "sites": [["Ni", "4g", 0, 0.2807, 0], ["Ni", "4i", 0, 0, 0.1777], ["Ni", "8l", 0, 0.2411, 0.3814], ["Zn", "4j", 0.5, 0, 0.3038], ["B", "4e", 0.2985, 0, 0]], "relaxed_in": "r²SCAN", "starting_structure": "a calculated one from the Alexandria database"}, "ground_state": {"method": "r²SCAN", "program": "dft", "energy_above_hull_meV_per_atom": 96, "magnetic_order": "none"}, "notes_on_the_results": {"notes": ["The free electrons' plasma energy is 3.60 eV (4.0 along a, 3.5 along b and 3.2 along c). The plasmon is given for light polarised along a, where the crystal conducts best. That polarisation's ε₁ first rises through zero at 3.46 eV, but with an ε₂ of 6.7 that is too damped to count as a plasmon. The lowest zero that is sharp, or has little loss, is the plasmon at 15.14 eV.", "For light polarised along a, the ε₂ of the transitions between bands is already over 1 at 0.3 eV, the lowest energy that is looked at, so no onset is given. A clear window, in which it stays under 1 just above the plasmon, is looked for only where the plasmon lies under 5 eV.", "At 633 nm, depending on the polarisation, it reflects 64% along a, 66% along b and 65% along c, a contrast of 3 points by the unrounded values.", "The absorption of a small sphere of it in water has no strong, clear peak between 0.5 and 5 eV, but rises to 61 μm² per μm³ by 5 eV. The sphere's plasmon needs ε₁ near −3.5 and a small ε₂.", "From 3.47 eV to 5.68 eV, ε₁ is negative for one polarisation and positive for another, and that is the widest of several such stretches. But to count as hyperbolic it has to be larger in size than ε₂ in both, and no such range is 0.05 eV wide. Within that stretch it comes nearest at 4.56 eV, where ε is 2.2 + 6.9i along a, −0.31 + 7.5i along b and −1.5 + 7.1i along c."]}, "run_times": {"this_property": ["r²SCAN single point with independent-particle optics (12 atoms, 480 k-points, 240-point k-mesh for the optics, 171 bands, k·p interpolation between the k-points): 3.5 min on 4 vCPUs (Intel Xeon)."]}}